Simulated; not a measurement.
{"formula": "LaScS3", "space_group": "Pnma", "property": "Seebeck coefficient against doping and temperature", "of": {"carriers": "electrons"}, "method": {"name": "Boltzmann equation at a constant relaxation time, on r²SCAN's bands with spin–orbit coupling", "program": "The DFT code and BoltzTraP2 26.3.1", "known_error": "In our only tests with gaps over 1 eV in r²SCAN, on three oxides and TiCoSb, whose gaps reach 2.2 eV, it fell short of all 14 measured coefficients, typically by a third. Our checks add no k-points between the lines that a note describes, so a value can occasionally be off by several times what they show, above all where many bands cross near an edge, as in a supercell."}, "notes": ["Each mass is that of one parabolic band with as many electrons and the same conductivity or Seebeck coefficient.", "The values without an axis are for grains of all orientations side by side.", "While one sign of carrier conducts, the coefficient depends on how the relaxation time changes with energy, and not on its length. The second set of values has scattering in proportion to the density of states, which in doped crystals missed measurements by more, nearly always falling short, and sometimes had the wrong sign.", "Doping only moves the Fermi level in the static crystal's bands, which is crude at 10²¹ per cm³. Phonon drag and polarons are left out, and whether the crystal can be so doped or so heated isn't calculated.", "The remaining notes are on the crystal's structure and ground state.", "The gap in r²SCAN is typically 20 to 30% too narrow, by our tests."], "caution": "Some of these results are doubtful; see the notes after them.", "values": {"net_doping_per_cm3": [1e+18, 1e+19, 1e+20, 1e+21], "seebeck_coefficient_microvolt_per_K": {"300 K": [-564, -371, -210, -94], "600 K": [-712, -514, -322, -148], "900 K": [-765, -567, -370, -180]}, "seebeck_coefficient_with_scattering_by_density_of_states_microvolt_per_K": {"300 K": [-455, -260, -93, -40], "600 K": [-589, -392, -206, -79], "900 K": [-669, -471, -278, -114]}, "seebeck_coefficient_by_axis_microvolt_per_K": {"a": {"300 K": [-542, -349, -194, -112], "600 K": [-717, -520, -331, -165], "900 K": [-777, -578, -382, -192]}, "b": {"300 K": [-576, -382, -215, -79], "600 K": [-701, -503, -309, -129], "900 K": [-748, -550, -352, -161]}, "c": {"300 K": [-587, -393, -227, -90], "600 K": [-720, -522, -328, -149], "900 K": [-771, -573, -376, -185]}}, "conductivity_over_relaxation_time_1e18_per_ohm_m_s": {"300 K": [0.023, 0.22, 2.1, 19], "600 K": [0.019, 0.19, 1.9, 17], "900 K": [0.016, 0.16, 1.6, 14]}, "conductivity_over_relaxation_time_by_axis_1e18_per_ohm_m_s": {"a": {"300 K": [0.028, 0.28, 2.4, 21], "600 K": [0.022, 0.22, 2.1, 20], "900 K": [0.019, 0.19, 1.9, 18]}, "b": {"300 K": [0.025, 0.25, 2.5, 22], "600 K": [0.021, 0.21, 2.1, 18], "900 K": [0.017, 0.17, 1.6, 14]}, "c": {"300 K": [0.014, 0.14, 1.5, 14], "600 K": [0.014, 0.14, 1.4, 13], "900 K": [0.012, 0.12, 1.2, 11]}}, "undoped_seebeck_coefficient_microvolt_per_K": {"900 K": 323}, "undoped_seebeck_coefficient_with_scattering_by_density_of_states_microvolt_per_K": {"900 K": 936}, "undoped_seebeck_coefficient_by_axis_microvolt_per_K": {"a": {"900 K": null}, "b": {"900 K": 514}, "c": {"900 K": 316}}, "undoped_conductivity_over_relaxation_time_1e18_per_ohm_m_s": {"900 K": 2e-05}, "undoped_conductivity_over_relaxation_time_by_axis_1e18_per_ohm_m_s": {"a": {"900 K": 1.9e-05}, "b": {"900 K": 2.7e-05}, "c": {"900 K": 1.4e-05}}, "undoped_carriers_of_each_sign_per_cm3": {"900 K": 450000000000000.0}, "fermi_level_above_the_conduction_band_bottom_eV": {"300 K": [-0.09, -0.03, 0.04, 0.15], "600 K": [-0.27, -0.15, -0.03, 0.13], "900 K": [-0.48, -0.3, -0.12, 0.08]}, "conductivity_mass_in_electron_masses": {"300 K": [1.2, 1.3, 1.3, 1.5], "600 K": [1.5, 1.5, 1.5, 1.7], "900 K": [1.8, 1.8, 1.8, 2.0]}, "seebeck_mass_in_electron_masses": {"300 K": [1.7, 1.8, 2.3, 3.3], "600 K": [2.7, 2.7, 2.8, 3.0], "900 K": [2.7, 2.7, 2.7, 2.7]}, "highest_power_factor_over_relaxation_time_1e10_W_per_m_K2_s": {"300 K": 17, "600 K": 37, "900 K": 46}, "doping_at_that_power_factor_per_cm3": {"300 K": 7e+20, "600 K": 9e+20, "900 K": 1e+21}, "seebeck_coefficient_at_that_power_factor_microvolt_per_K": {"300 K": -111, "600 K": -160, "900 K": -180}, "gap_of_these_bands_eV": 2.05}, "structure": {"cell": {"a": 7.205, "b": 9.639, "c": 6.588}, "sites": [["La", "4c", 0.0929, 0.25, 0.4677], ["Sc", "4a", 0, 0, 0], ["S", "4c", 0.468, 0.25, 0.6172], ["S", "8d", 0.1897, 0.558, 0.6825]], "relaxed_in": "r²SCAN", "starting_structure": "a calculated one from the Materials Project"}, "ground_state": {"method": "r²SCAN", "program": "dft", "energy_above_hull_meV_per_atom": 0, "magnetic_order": "none"}, "notes_on_the_results": {"notes": ["The bands have a gap of 2.05 eV, against a gap of 2.06 eV without spin–orbit coupling. r²SCAN puts empty f bands too low and filled ones too high, so these results would be unreliable if the narrow f bands of La lay near a band edge, which this calculation doesn't tell.", "Within 0.3 eV of their bottom, the conduction bands have minima at Γ (one valley), at Γ (one valley, 0.10 eV higher), at the zone-boundary point k = (0.5, 0, 0.5) (one valley, 0.12 eV higher) and at Γ (one valley, 0.17 eV higher). Here k is in the reciprocal axes of the conventional cell. Valleys with a barrier of under 15 meV between them count as one. Where two bands cross, the interpolation can make the crossing look like a valley.", "The sums count the calculated bands' states within 1.2 eV of the band edges, with BoltzTraP2's limit on the Fermi function's argument (fd._FD_XMAX) set to 60. For the second set, our script finds the mean squared velocity at each energy in bins of 0.005 meV, on up to eight randomly shifted k-meshes.", "BoltzTraP2 interpolated the bands from 334 k-points that symmetry leaves distinct, and misses further points near the edges by about 2 meV. The crystal's lattice planes lie up to 9.6 Å apart, so each k-point near a band edge was put on a line of 12 across the zone, at right angles to those planes. As a check, the sums were repeated with lines of half as many, and with a Fourier series that is smoother from one line to the next, each time with other random shifts. That changes the given tables of Seebeck coefficients and conductivities by 2% or less, with a coefficient's size taken as at least 86 μV/K and at most 500. Any that it changes by over 5%, or doesn't give, is null, as is an axis's coefficient wherever its conductivity is. So is any mass or power factor that rests on one, or itself changes by over 10%, or whose best doping isn't settled.", "The undoped values hang on the gap, and the coefficient above all on the assumption that electrons and holes have the same relaxation time. At 900 K they hold only for a perfect crystal, since a real one's defects can outnumber so few carriers. At 300 and 600 K so few carriers cross the gap that they aren't given.", "The highest power factor is sought among the dopings of 10¹⁷ to 10²¹ per cm³ that give the coefficient the carriers' own sign, and leave the Fermi level within 0.5 eV of the gap. At 900 K it is still rising at one of those limits."]}, "run_times": {"this_property": ["r²SCAN+SOC single point with band energies, 3 runs (20 atoms, 24 k-points): from 34 s (bands at 33 k-points) to 75 s (bands at 85 k-points) on 16 vCPUs (AMD EPYC), summing to 2.4 min.", "r²SCAN+SOC single point with band energies, 2 runs (20 atoms, 24 k-points, bands at 113 k-points): 3.1 to 3.9 min each on 16 vCPUs (Intel Xeon).", "BoltzTraP2, band interpolation and Boltzmann transport, 3 runs (20 atoms, 22 bands): from 18 s (334 irreducible k-points) to 20 s (235 irreducible k-points) on 4 vCPUs (AMD EPYC), summing to 58 s.", "BoltzTraP2, band interpolation and search for valleys (20 atoms, 22 bands, 114 irreducible k-points): 3 s on 4 vCPUs (AMD EPYC).", "Together these used 2.6 vCPU-hours."]}}